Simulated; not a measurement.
{"formula": "Cr2MnCo5", "space_group": "I4/mmm", "property": "altermagnetism and spin splitting", "method": {"name": "r²SCAN", "program": "dft", "known_error": "Its classing of a given order agreed with a second analysis for all 137 antiferromagnets in our tests, so it is as sure as the calculated order and structure."}, "notes": ["The remaining notes are on the crystal's structure and ground state.", "r²SCAN puts the magnetic metals Cr, Fe and Co too low in energy beside many of their compounds, so one that has been made can seem unstable, most of all where that element is among its competing phases.", "r²SCAN can give a metal moments that are too large, or that the real one lacks, and can choose the wrong order."], "values": {"is_altermagnet": false, "largest_spin_moment_within_a_sphere_μB": 3.34}, "structure": {"cell": {"a": 3.495, "c": 15.501}, "sites": [["Cr", "4e", 0, 0, 0.2474], ["Mn", "2a", 0, 0, 0], ["Co", "2b", 0, 0, 0.5], ["Co", "8g", 0, 0.5, 0.1227]], "relaxed_in": "r²SCAN", "starting_structure": "a calculated one from the Alexandria database"}, "ground_state": {"method": "r²SCAN", "program": "dft", "energy_above_hull_meV_per_atom": 171, "magnetic_order": "antiferromagnetic"}, "notes_on_the_results": {"notes": ["In the calculated order, spins are opposed in all of the Cr–Cr pairs at 2.47 Å and in none of the Co1–Co2 pairs at 2.58 Å. An element's sites are numbered as they come in the structure. The real crystal's pattern can be another.", "It isn't an altermagnet, since a translation takes one spin's atoms to the other's, which makes the two spins' bands the same at every k-point. None of the orders that were searched is one."]}}